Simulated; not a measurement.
{"formula": "MgGeO3", "space_group": "R-3", "property": "Seebeck coefficient against doping and temperature", "of": {"carriers": "electrons"}, "method": {"name": "Boltzmann equation at a constant relaxation time, on HSE06's bands with spin–orbit coupling, as our own script fitted them to its levels and r²SCAN's", "program": "The DFT code and BoltzTraP2 26.3.1"}, "notes": ["BoltzTraP2 interpolated the bands from 261 k-points that symmetry leaves distinct, and misses further points near the edges by about 3 meV.", "Each mass is that of one parabolic band with as many electrons and the same conductivity or Seebeck coefficient.", "The values without an axis are for grains of all orientations side by side.", "While one sign of carrier conducts, the coefficient depends on how the relaxation time changes with energy, and not on its length. The second set of values has scattering in proportion to the density of states, which in doped crystals missed measurements by more, nearly always falling short, and sometimes had the wrong sign.", "The highest power factor is sought among the dopings of 10¹⁷ to 10²¹ per cm³ that give the coefficient the carriers' own sign, and leave the Fermi level within 0.5 eV of the gap.", "Doping only moves the Fermi level in the static crystal's bands, which is crude at 10²¹ per cm³. Phonon drag and polarons are left out, and whether the crystal can be so doped or so heated isn't calculated.", "The remaining notes are on the crystal's structure and ground state.", "The measured crystal that matches it was made under high pressure, and may be only metastable at normal pressure.", "A real form can lie above another if it is made at high pressure or temperature. DFT can also misrank two forms, as r²SCAN puts rutile above anatase, and hcp Co above bcc.", "The gap in r²SCAN is typically 20 to 30% too narrow, by our tests."], "caution": "Some of these results are doubtful; see the notes after them.", "values": {"net_doping_per_cm3": [1e+18, 1e+19, 1e+20, 1e+21], "seebeck_coefficient_microvolt_per_K": {"300 K": [-358, -173, -50, null], "600 K": [-449, -255, -95, null], "900 K": [-503, -307, -132, null]}, "seebeck_coefficient_with_scattering_by_density_of_states_microvolt_per_K": {"300 K": [-309, -132, -30, null], "600 K": [-399, -209, -62, null], "900 K": [-452, -258, -91, null]}, "seebeck_coefficient_by_axis_microvolt_per_K": {"a": {"300 K": [-358, -172, -50, null], "600 K": [-449, -255, -95, null], "900 K": [-503, -307, -132, null]}, "c": {"300 K": [-359, -173, -50, null], "600 K": [-449, -255, -94, null], "900 K": [-503, -307, -132, null]}}, "conductivity_over_relaxation_time_1e18_per_ohm_m_s": {"300 K": [0.079, 0.78, 7.3, null], "600 K": [0.077, 0.76, 7.2, null], "900 K": [0.074, 0.74, 7.1, null]}, "conductivity_over_relaxation_time_by_axis_1e18_per_ohm_m_s": {"a": {"300 K": [0.083, 0.82, 7.6, null], "600 K": [0.08, 0.79, 7.5, null], "900 K": [0.078, 0.77, 7.4, null]}, "c": {"300 K": [0.072, 0.71, 6.7, null], "600 K": [0.07, 0.69, 6.6, null], "900 K": [0.068, 0.67, 6.4, null]}}, "fermi_level_above_the_conduction_band_bottom_eV": {"300 K": [-0.04, 0.03, 0.21, null], "600 K": [-0.14, -0.01, 0.2, null], "900 K": [-0.26, -0.07, 0.18, null]}, "conductivity_mass_in_electron_masses": {"300 K": [0.36, 0.36, 0.39, null], "600 K": [0.37, 0.37, 0.39, null], "900 K": [0.38, 0.38, 0.4, null]}, "seebeck_mass_in_electron_masses": {"300 K": [0.35, 0.35, 0.36, null], "600 K": [0.35, 0.35, 0.36, null], "900 K": [0.36, 0.36, 0.37, null]}, "highest_power_factor_over_relaxation_time_1e10_W_per_m_K2_s": {"300 K": 2.4, "600 K": 6.8, "900 K": 12}, "doping_at_that_power_factor_per_cm3": {"300 K": 2e+19, "600 K": 5e+19, "900 K": 1e+20}, "seebeck_coefficient_at_that_power_factor_microvolt_per_K": {"300 K": -130, "600 K": -130, "900 K": -134}, "gap_of_these_bands_eV": 5.93}, "structure": {"cell": {"a": 4.943, "c": 13.749}, "sites": [["Mg", "6c", 0, 0, 0.1415], ["Ge", "6c", 0, 0, 0.3463], ["O", "18f", 0.0175, 0.3759, 0.9227]], "relaxed_in": "r²SCAN", "starting_structure": "a measured one from the Crystallography Open Database"}, "ground_state": {"method": "r²SCAN", "program": "dft", "energy_above_hull_meV_per_atom": 9, "magnetic_order": "none"}, "notes_on_the_results": {"notes": ["The bands are r²SCAN's, corrected by a fit to HSE06's own levels at 49 k-points. Near the edges the fit misses a point that is left out of it by about 4 meV, on average.", "The bands have a gap of 5.93 eV, against a gap of 4.86 eV in r²SCAN with spin–orbit coupling.", "Within 0.3 eV of their bottom, the conduction bands have minima at Γ (one valley).", "A null Seebeck coefficient at one doping is where the Fermi level would lie over 0.5 eV beyond the gap, which wasn't calculated.", "The remaining notes are on the crystal's structure and ground state.", "The crystal lies 9 meV per atom above another structure of this formula, a measured one (COD 9000963) in space group C2/c."], "on_the_method": {"known_error": "In our only tests with gaps over 1 eV in r²SCAN, on three oxides and TiCoSb, whose gaps reach 2.2 eV, it fell short of all 14 measured coefficients, typically by a third."}}, "run_times": {"this_property": ["r²SCAN+SOC single point with band energies, 5 runs (10 atoms, 100 k-points): from 7 s (bands at 17 k-points) to 23 s (bands at 74 k-points) on 16 vCPUs (AMD EPYC), summing to 64 s.", "r²SCAN+SOC single point with band energies (10 atoms, 100 k-points, bands at 10 k-points): 26 s on 4 vCPUs (Intel Xeon).", "Gaussian-process model of a hybrid's correction to the bands, 3 runs: 1 to 2 s each on 4 vCPUs (AMD EPYC), summing to 5 s.", "HSE06+SOC single point with band energies, 2 runs (10 atoms, 50 k-points, light settings): 45 s (bands at 22 k-points) and 51 s (bands at 17 k-points) on 16 vCPUs (AMD EPYC).", "BoltzTraP2, band interpolation and Boltzmann transport (10 atoms, 10 bands, 261 irreducible k-points): 7 s on 4 vCPUs (AMD EPYC).", "BoltzTraP2, band interpolation and search for valleys (10 atoms, 10 bands, 261 irreducible k-points): 5 s on 4 vCPUs (AMD EPYC).", "Together these used 46 vCPU-minutes."]}}